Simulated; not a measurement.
{"formula": "C27H24FeN2", "space_group": "P1", "property": "Bader charges", "method": {"name": "r²SCAN+rVV10, with Bader's analysis of the density", "program": "our DFT code", "known_error": "In our tests on over 100 crystals, our DFT code's and VASP's mean charges of an element differed by 0.01 e in the median, and by about 0.3 e at most, in perchlorates, where our DFT code's match a calculation with all the electrons."}, "notes": ["Sites are numbered by element in the order of the structure's list, and are given only where an element's atoms differ by 0.05 e or more.", "A Bader charge is not an oxidation state: in a salt it's usually smaller, and in an alloy it also counts how the atoms share the space.", "Our own script averages the atoms' charges, and gives any maximum of the density on a bond between two like atoms of a non-metal or metalloid to those atoms.", "The remaining notes are on the crystal's structure and ground state.", "In a crystal of molecules, the gap in r²SCAN+rVV10 was typically 35 to 45% narrower than by G₀W₀ in our tests."], "values": {"mean_charges_e": {"N": -1.28, "H": 0.06, "Fe": 0.83, "C": 0.01}, "charges_of_unlike_sites_e": {"H1": 0.05, "H2": 0.07, "H3": 0.03, "H4": 0.07, "H5": 0.09, "H6": 0.04, "H7": 0.04, "H8": 0.04, "H9": 0.03, "H10": 0.05, "H11": 0.11, "H12": 0.06, "H13": 0.08, "H14": 0.02, "H15": 0.06, "H16": 0.04, "H17": 0.06, "H18": 0.09, "H19": 0.08, "H20": 0.07, "H21": 0.04, "H22": 0.06, "H23": 0.07, "H24": 0.04, "C1": -0.15, "C2": -0.05, "C3": -0.05, "C4": 0.35, "C5": -0.04, "C6": -0.03, "C7": 0.37, "C8": -0.06, "C9": -0.16, "C10": -0.16, "C11": 0.0, "C12": -0.03, "C13": 0.49, "C14": -0.04, "C15": -0.05, "C16": -0.14, "C17": -0.15, "C18": -0.12, "C19": -0.14, "C20": -0.06, "C21": -0.15, "C22": -0.05, "C23": -0.05, "C24": 0.56, "C25": -0.12, "C26": -0.15, "C27": 0.55}, "mean_basin_volumes_Å3": {"N": 13.9, "H": 6.8, "Fe": 10.1, "C": 10.5}}, "structure": {"cell": {"a": 7.163, "b": 8.638, "c": 9.72, "alpha": 115.19, "beta": 112.27, "gamma": 91.06}, "sites": [["N", "1a", 0.0134, 0.0025, 0.0048], ["N", "1a", 0.4555, 0.7416, 0.9306], ["H", "1a", 0.0048, 0.6631, 0.2765], ["H", "1a", 0.0451, 0.2564, 0.6192], ["H", "1a", 0.1423, 0.9981, 0.2312], ["H", "1a", 0.0866, 0.3698, 0.1671], ["H", "1a", 0.1381, 0.2186, 0.8984], ["H", "1a", 0.1423, 0.6353, 0.7813], ["H", "1a", 0.2261, 0.8342, 0.7901], ["H", "1a", 0.3113, 0.5841, 0.9898], ["H", "1a", 0.2867, 0.6371, 0.6687], ["H", "1a", 0.2869, 0.9294, 0.4661], ["H", "1a", 0.3381, 0.1877, 0.1459], ["H", "1a", 0.3518, 0.2502, 0.5089], ["H", "1a", 0.3713, 0.1579, 0.7481], ["H", "1a", 0.398, 0.8066, 0.1453], ["H", "1a", 0.5128, 0.8516, 0.7292], ["H", "1a", 0.5758, 0.6673, 0.1211], ["H", "1a", 0.7038, 0.1597, 0.2202], ["H", "1a", 0.6956, 0.4907, 0.638], ["H", "1a", 0.7242, 0.3431, 0.022], ["H", "1a", 0.6882, 0.0262, 0.3783], ["H", "1a", 0.8284, 0.8519, 0.2059], ["H", "1a", 0.9097, 0.7156, 0.527], ["H", "1a", 0.927, 0.5493, 0.9549], ["H", "1a", 0.9866, 0.4231, 0.4129], ["Fe", "1a", 0.7294, 0.2065, 0.7067], ["C", "1a", 0.0085, 0.1421, 0.7778], ["C", "1a", 0.1641, 0.6503, 0.3107], ["C", "1a", 0.2084, 0.4873, 0.2501], ["C", "1a", 0.2687, 0.7111, 0.7848], ["C", "1a", 0.3239, 0.8014, 0.4182], ["C", "1a", 0.4157, 0.4688, 0.2946], ["C", "1a", 0.4351, 0.6996, 0.054], ["C", "1a", 0.4645, 0.3022, 0.2303], ["C", "1a", 0.4725, 0.3037, 0.6354], ["C", "1a", 0.4826, 0.2553, 0.7613], ["C", "1a", 0.5285, 0.7901, 0.4656], ["C", "1a", 0.5787, 0.6218, 0.4039], ["C", "1a", 0.6362, 0.8295, 0.959], ["C", "1a", 0.6488, 0.8775, 0.8409], ["C", "1a", 0.6667, 0.287, 0.2723], ["C", "1a", 0.6548, 0.4317, 0.7036], ["C", "1a", 0.6706, 0.3541, 0.9071], ["C", "1a", 0.7001, 0.9457, 0.5706], ["C", "1a", 0.7772, 0.4624, 0.8712], ["C", "1a", 0.7851, 0.6006, 0.4449], ["C", "1a", 0.7703, 0.041, 0.5033], ["C", "1a", 0.8217, 0.8779, 0.105], ["C", "1a", 0.8276, 0.4369, 0.3811], ["C", "1a", 0.8364, 0.9599, 0.8668], ["C", "1a", 0.8494, 0.0092, 0.743], ["C", "1a", 0.9592, 0.1616, 0.6304], ["C", "1a", 0.9992, 0.9616, 0.1191]], "relaxed_in": "r²SCAN+rVV10", "starting_structure": "a measured one from the Crystallography Open Database"}, "ground_state": {"method": "r²SCAN+rVV10", "program": "our DFT code", "energy_above_hull_meV_per_atom": 173, "magnetic_order": "none"}, "run_times": {"this_property": ["Our DFT code, r²SCAN+rVV10 single point with Bader charges (54 atoms, 96 k-points): 52 s on 16 vCPUs (AMD EPYC)."]}}